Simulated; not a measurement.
{"formula": "Li4SmDy3S8", "space_group": "R-3m", "property": "relaxed structure and formation energy", "method": {"name": "r²SCAN", "program": "our DFT code", "known_error": "On compounds of trivalent lanthanides with 4f in the core in our tests, it missed measured volumes by 1.5% and five formation enthalpies by 0.1 eV per atom on average. Its competing phases and elements may have used any of our builds. Put on one zero, their energies agreed within 0.13 meV per atom in nine of ten, but about one magnetic run in fifty ended in another state."}, "notes": ["A learned potential took the relaxation's first steps, and DFT finished it. No distortion of lower symmetry was looked for, except any that an order of spins or orbitals brings, so the crystal may be unstable against one.", "The hull is built from a list of measured and predicted phases of these elements, in the same method. Most of those were relaxed by a learned potential and then loosely by DFT, which in a few left the potential's cell as it was.", "A label such as Li1 counts that element's sites, in the structure's order.", "The formation energy is relative to bcc Li, rhombohedral Sm, hcp Dy (taken without spin, though weak 5d moments would lower that metal by about 20 meV per atom in r²SCAN with 4f frozen) and orthorhombic S₈.", "Our list of phases has no other structure of this formula, so none was compared.", "Sm and Dy are calculated as trivalent, with their 4f electrons held in the core, so those moments and levels are left out. Their PAW files are pslibrary's, regenerated with an added f projector that was set by agreement with VASP.", "Holding 4f in the core leaves false steps in formation energy from one lanthanide to the next. The energy above the hull mostly cancels these steps. A frozen 4f shell overstates the lanthanides' contraction. In our r²SCAN tests against measured cells, insulators' volumes were typically 2% too large with Pr or Nd and 1 to 2% too small with Dy to Tm, against 0.5% too large with Y, La or Lu. Sm's empty 4f level may really lie below the conduction band, and narrow the gap.", "The gap in r²SCAN is usually too narrow, unless a real 4f level lies inside it."], "caution": "Some of these results are doubtful; see the notes after them.", "values": {"formation_energy_eV_per_atom": -2.113, "energy_above_hull_meV_per_atom": 2, "band_gap_eV": 2.27, "density_g_per_cm3": 4.64, "volume_Å3_per_atom": 20.63, "magnetic_order_without_4f_moments": "none", "dimensions_of_bonding": 3, "is_polar": false, "nearest_neighbours_Å": {"Li–S": 2.71, "Dy–S": 2.73, "Sm–S": 2.78}, "neighbours": {"Li1": "6 S at 2.71 Å [LiS₆ octahedron]", "Li2": "6 S at 2.75 Å [LiS₆ octahedron]", "Sm": "6 S at 2.78 Å [SmS₆ octahedron]", "Dy": "6 S (4 at 2.73 and 2 at 2.74 Å) [DyS₆ octahedron]", "S1": "3 Dy at 2.74 Å and 3 Li at 2.75 Å", "S2": "3 Li (1 at 2.71 and 2 at 2.75 Å), 2 Dy at 2.73 Å and 1 Sm at 2.78 Å"}, "shortest_distances_of_other_pairs_Å": {"Li–Sm": 3.83, "Li–Dy": 3.83, "Li–Li": 3.93, "Sm–Dy": 3.93, "Dy–Dy": 3.93}, "lowest_mixture_of_other_formulas": [{"formula": "LiDyS2", "space_group": "R-3m", "share_of_atoms": 0.75, "formation_energy_eV_per_atom": -2.126, "structure_is_from": "the Materials Project"}, {"formula": "LiSmS2", "space_group": "R-3m", "share_of_atoms": 0.25, "formation_energy_eV_per_atom": -2.078, "structure_is_from": "the Materials Project"}], "energy_above_that_mixture_meV_per_atom": 2}, "structure": {"cell": {"a": 7.854, "c": 18.536}, "sites": [["Li", "3a", 0, 0, 0], ["Li", "9e", 0.5, 0, 0], ["Sm", "3b", 0, 0, 0.5], ["Dy", "9d", 0.5, 0, 0.5], ["S", "6c", 0, 0, 0.2496], ["S", "18h", 0.1641, 0.8359, 0.083]], "relaxed_in": "r²SCAN", "before_relaxation": {"source": "a calculated one from the Alexandria database", "space_group": "R-3m", "cell": {"a": 7.874, "c": 18.555}, "sites": [["Li", "3a", 0, 0, 0], ["Li", "9e", 0.5, 0, 0], ["Sm", "3b", 0, 0, 0.5], ["Dy", "9d", 0.5, 0, 0.5], ["S", "6c", 0, 0, 0.2499], ["S", "18h", 0.1642, 0.8358, 0.0827]]}}, "notes_on_the_results": {"notes": ["Through its 6 S, Li1 shares edges with 6 Li and 6 Dy, and corners with 6 Sm. Through its 6 S, Li2 shares edges with 6 Li, 2 Sm and 4 Dy, and corners with 6 Dy. Through its 6 S, Sm shares edges with 6 Li and 6 Dy, and corners with 6 Li. Through its 6 S, Dy shares edges with 6 Li, 2 Sm and 4 Dy, and corners with 6 Li.", "No moments survive from a start with parallel spins.", "Whether the band gap is direct is left open, since the calculated cell is nearly 4 copies of a smaller one, whose bands it folds together."]}, "run_times": {"relaxation_and_ground_state": ["The learned potential PET-OMat, first guess at the structure, which DFT may not use (16 atoms): 12 s on 4 vCPUs (AMD EPYC).", "Our DFT code, r²SCAN single point, 2 runs (16 atoms): 22 s (3×3×3 k-mesh, spin-polarised) and 24 s (5×5×5 k-mesh) on 4 vCPUs (Intel Xeon).", "Our DFT code, r²SCAN relaxation (16 atoms, 3×3×3 k-mesh, 6 steps): 18 s on 4 vCPUs (Intel Xeon).", "Our DFT code, r²SCAN single point with band energies, 4 runs (16 atoms, 3×3×3 k-mesh): from 9 s (bands at 11 k-points) to 20 s (bands at 15 k-points) on 4 vCPUs (Intel Xeon), summing to 57 s.", "Together these used 8.9 vCPU-minutes."]}}